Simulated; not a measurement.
{"formula": "AlAs", "space_group": "F-43m", "property": "a dopant's or impurity's charge states, levels and formation energy", "of": {"defect": "interstitial Mo"}, "series": ["Guests between the atoms in AlAs (F-43m)", "Mo between the atoms in different crystals"], "results": {"r²SCAN": {"method": {"name": "r²SCAN supercell at one k-point, searched from several starting structures in PBEsol, corrected for its size, and set against HSE06's band edges, with the energies of the states that are stable or nearly so from a larger supercell of 128 atoms", "program": "VASP 6.6.1 for the supercells and the alignment of the band edges, and our DFT code for the host's permittivities, gap in HSE06 and competing phases, with our own scripts for the search, the relaxations and the size correction", "known_error": "As it's run here, against 10 measured levels of interstitials (all in Si or Ge), this method was 0.08 eV off on average, or 7% of the gap (18% at worst), where guessing mid-gap is 27% off. Any that it didn't find in the gap (2) count as at its edge. That passed our mark. As it's run here, against 33 measured levels of 4d and 5d metals on a site (21 in Si or Ge), this method was 0.18 eV off on average, or 14% of the gap (35% at worst), and mostly too high, where guessing mid-gap is 26% off. Any that it didn't find in the gap (5) count as at its edge. That passed our mark. The tests of the method as it's run here weren't blind: the calculation, and our rules for which values count, were refined after results on those cases had been seen, though nothing was fitted to them. Formation energies were checked only for 8 interstitial 3d metals in Si, and were 0.43 eV (16%) from measured ones on average, and mostly too low.", "formation_energies": "They are VASP's, all lowered by 0.01 eV, which is our DFT code's difference from it on single points at a charge of 0, each with its own elements. That is because VASP's PAW files here are lighter."}, "values": {"host_band_gap_in_HSE06_eV": 2.09, "stable_charges": [2, 1, 0], "transition_levels": [{"charges": "+2/+1", "above_valence_band_eV": 0.48, "below_conduction_band_eV": 1.61}, {"charges": "+1/0", "above_valence_band_eV": 1.04, "below_conduction_band_eV": 1.05}], "formation_energy_with_fermi_level_at_valence_band_top_eV": {"+3": 1.63, "+2": 1.59, "+1": 2.08, "0": 3.11, "-1": 5.82}, "formation_energy_with_fermi_level_in_mid_gap_eV": 3.11, "growth_for_these_energies": {"favours_the_defect": "most", "chemical_potentials_from_elements_at_0_K_eV": {"Mo": -0.12}, "in_equilibrium_with": ["solid Mo₃Al from the Materials Project", "solid Mo₅As₄ from the Materials Project"]}, "unpaired_electrons": {"+2": 2, "+1": 1, "0": 0}, "capture_of_a_carrier": {"charge_before": 1, "captures": "electron", "zero_phonon_line_eV": 1.05, "relaxation_energy_eV": 0.17, "mean_phonon_energy_meV": 41, "huang_rhys_factor": 4.3, "classical_barrier_to_nonradiative_capture_eV": 1.1, "emission_peak_if_radiative_eV": 0.88, "emission_width_at_300_K_eV": 0.24}}, "bader_charges": {"method": "Bader's partition of r²SCAN's density in our DFT code, on VASP's structures and spins, in units of e. They are usually much smaller than formal charges.", "by_the_cell's_charge": {"+2": {"guest": 0.23, "nearest_neighbours": [{"element": "Al", "count": 4, "mean_charge": 2.1, "in_the_perfect_crystal": 2.11}, {"element": "As", "count": 6, "mean_charge": -1.93, "in_the_perfect_crystal": -2.11}]}, "+1": {"guest": -0.12, "nearest_neighbours": [{"element": "Al", "count": 4, "mean_charge": 2.11, "in_the_perfect_crystal": 2.11}, {"element": "As", "count": 6, "mean_charge": -1.97, "in_the_perfect_crystal": -2.11}]}, "0": {"guest": -0.47, "nearest_neighbours": [{"element": "Al", "count": 4, "mean_charge": 2.11, "in_the_perfect_crystal": 2.11}, {"element": "As", "count": 6, "mean_charge": -2.02, "in_the_perfect_crystal": -2.11}]}}}, "second_code": {"method": "Our DFT code repeated the stable states in r²SCAN as single points on VASP's structures and spins, with its own PAW files and its own energies of the elements. It then searched each for a lower electronic state, with the spin free and the atoms held. The structures, the band edges, any change in a larger supercell and any hydrogen-like estimate are taken from the first calculation, so those aren't checked.", "levels_above_valence_band": {"(+2/+1)": {"VASP_eV": 0.48, "dft_eV": 0.49, "difference_as_percent_of_the_gap": 0.6}, "(+1/0)": {"VASP_eV": 1.04, "dft_eV": 1.05, "difference_as_percent_of_the_gap": 0.4}}, "formation_energy_from_the_elements_in_mid_gap": {"VASP_eV": 3.01, "dft_eV": 3.0, "difference_as_percent": -0.5}, "search_by_charge": {"+2": "It found no state more than 0.05 eV lower.", "+1": "It found no state more than 0.05 eV lower.", "0": "It found no state more than 0.05 eV lower."}}, "g0w0": {"method": "Our DFT code ran G₀W₀ from r²SCAN, without spin–orbit coupling, on the host's own cell, with a k-mesh of 4×4×4, and on the defect's closed shells, with the supercell's 54 sites and one k-point. A closed shell's quasiparticle gives the level with the atoms held, and our own code corrects that for the cell's size, taking its charge as a point. VASP's energy of the relaxation that follows is added where an electron leaves, and subtracted where one arrives. A level that takes several electrons at once is the mean of its steps. These levels weren't converged in the cell's size or checked against measurements, and a d or f level can depend strongly on the functional from which G₀W₀ starts.", "host's_gap_eV": 2.4, "levels": {"(+1/0)": {"r²SCAN's_level_as_percent_of_HSE06's_gap": 50, "G₀W₀'s_level_above_its_valence_band_eV": 1.17, "as_percent_of_its_gap": 49, "steps": [{"from_charge": 0, "to_charge": 1, "G₀W₀'s_level_with_the_atoms_held_eV": 0.99, "r²SCAN's_relaxation_energy_eV": 0.19, "change_in_a_larger_supercell_eV": -0.01}]}}}}, "HSE06": {"method": {"name": "HSE06 supercell at one k-point, with the atoms relaxed from where r²SCAN left them after a search in PBEsol, and corrected for its size, with r²SCAN's changes of energy in a larger supercell of 128 atoms", "program": "Our DFT code, after the semilocal runs in VASP 6.6.1, with our own scripts for the search, the relaxations and the size correction", "known_error": "As it's run here, against 9 measured levels of interstitials (all in Si or Ge), this method was 0.13 eV off on average, or 12% of the gap (28% at worst), where guessing mid-gap is 26% off. Any that it didn't find in the gap (2) count as at its edge. That missed our pass mark, since it lacked over a fifth of the levels. It gave no value for 1 more. As it's run here, against 33 measured levels of 4d and 5d metals on a site (21 in Si or Ge), this method was 0.12 eV off on average, or 10% of the gap (32% at worst), and mostly too high, where guessing mid-gap is 26% off. Any that it didn't find in the gap (6) count as at its edge. That passed our mark. The tests of the method as it's run here weren't blind: the calculation, and our rules for which values count, were refined after results on those cases had been seen, though nothing was fitted to them."}, "values": {"host_band_gap_eV": 2.09, "stable_charges": [2, 1, 0], "transition_levels": [{"charges": "+2/+1", "above_valence_band_eV": 0.45, "below_conduction_band_eV": 1.64}, {"charges": "+1/0", "above_valence_band_eV": 1.03, "below_conduction_band_eV": 1.06}], "capture_of_a_carrier": {"charge_before": 1, "captures": "electron", "zero_phonon_line_eV": 1.06, "relaxation_energy_eV": 0.19, "mean_phonon_energy_meV": 39, "huang_rhys_factor": 4.8, "classical_barrier_to_nonradiative_capture_eV": 1.03, "emission_peak_if_radiative_eV": 0.87, "emission_width_at_300_K_eV": 0.25}}}, "DD-RSH-CAM": {"method": {"name": "DD-RSH-CAM supercell at one k-point, with the atoms relaxed from where r²SCAN left them after a search in PBEsol, and corrected for its size, with r²SCAN's changes of energy in a larger supercell of 128 atoms", "program": "Our DFT code, after the semilocal runs in VASP 6.6.1, with our own scripts for the search, the relaxations and the size correction", "known_error": "As it's run here, against 9 measured levels of interstitials (all in Si or Ge), this method was 0.23 eV off on average, or 20% of the gap (54% at worst), and mostly too high, where guessing mid-gap is 26% off. Any that it didn't find in the gap (2) count as at its edge. That missed our pass mark, since it lacked over a fifth of the levels. It gave no value for 1 more. As it's run here, against 31 measured levels of 4d and 5d metals on a site (21 in Si or Ge), this method was 0.17 eV off on average, or 13% of the gap (32% at worst), and mostly too high, where guessing mid-gap is 25% off. Any that it didn't find in the gap (6) count as at its edge. That passed our mark. It gave no value for 2 more. The tests of the method as it's run here weren't blind: the calculation, and our rules for which values count, were refined after results on those cases had been seen, though nothing was fitted to them."}, "values": {"host_band_gap_eV": 2.23, "stable_charges": [3, 2, 1, 0], "transition_levels": [{"charges": "+3/+2", "above_valence_band_eV": 0.01, "below_conduction_band_eV": 2.23}, {"charges": "+2/+1", "above_valence_band_eV": 0.56, "below_conduction_band_eV": 1.67}, {"charges": "+1/0", "above_valence_band_eV": 1.13, "below_conduction_band_eV": 1.1}], "capture_of_a_carrier": {"charge_before": 0, "captures": "hole", "zero_phonon_line_eV": 1.13, "relaxation_energy_eV": 0.19, "mean_phonon_energy_meV": 41, "huang_rhys_factor": 4.8, "classical_barrier_to_nonradiative_capture_eV": 1.13, "emission_peak_if_radiative_eV": 0.94, "emission_width_at_300_K_eV": 0.26}}}}, "agreement": "The functionals r²SCAN, HSE06 and DD-RSH-CAM agree that this defect can turn positive (a donor level), but not on its charges: in r²SCAN and HSE06 it is stable at a charge of +2, +1 and 0; in DD-RSH-CAM at +3, +2, +1 and 0. A level counts here however deep it is, and needn't dope the crystal. Of the levels that can be compared, (+2/+1) differs most: r²SCAN, HSE06 and DD-RSH-CAM put it 23%, 22% and 25% of the way up their gaps, and differ by 3% of the gap. These results aren't independent: the hybrids start from r²SCAN's structures and spins, or from each other's, and try no other charge, and r²SCAN takes HSE06's band edges.", "formation_energy_from_the_elements_in_mid_gap": {"about": "The guest comes from its element at 0 K, and any atom that it replaces returns to its own, so no compound limits their chemical potentials. The Fermi level is in the middle of HSE06's gap, and each method has its own lowest charge there. The elements have r²SCAN's structures and magnetic orders in each method, but for weak moments and moves worth under 0.05 eV, and any change that r²SCAN found in a larger supercell is added in each. Unless it's noted otherwise, the r²SCAN and rev-vdW-DF2 values are VASP's, shifted by our DFT code's difference from it on single points in r²SCAN. The HSE06 value comes from the same code and supercells as its levels, with no dispersion forces. The rev-vdW-DF2 value comes from single points in VASP on r²SCAN's structures and spins, at each charge within 0.5 eV of the lowest in r²SCAN. HSE06's and rev-vdW-DF2's formation energies haven't been checked against measurements. HSE06's value rests on elemental Mo, and a hybrid is poorly suited to a metal with partly filled d bands.", "r²SCAN": {"program": "VASP, shifted towards our DFT code", "charge": 0, "energy_eV": 3.0}, "HSE06": {"program": "our DFT code", "charge": 0, "energy_eV": 2.81, "by_charge_with_fermi_level_at_valence_band_top_eV": {"+2": 1.34, "+1": 1.78, "0": 2.81}}, "rev-vdW-DF2": {"program": "VASP, shifted towards our DFT code", "charge": 0, "energy_eV": 3.06}, "agreement": {"on_the_sign": "they agree", "spread_eV": 0.25, "spread_as_percent_of_the_mean_size": 8}}, "explaining_quantities": {"about": "These are for the first supercell, and the charges that came out stable, except those whose energy is only an estimate. Each functional relaxes from the last one's structure, and stops once it's predicted to gain under 8 meV more (16 in r²SCAN, after its first step), so distances may be a few hundredths of an Å off its own minimum, or still the last one's. One k-point can split bonds that should be equal, by as much as 6% for a soft centre in a narrow gap, and so a splitting of that size doesn't show a real distortion. A guest's move off its site may be false too. Orbitals are Kohn–Sham ones at the supercell's one k-point, which misses the band edges, and count from that functional's own valence-band top with no correction for the cell's charge, so they aren't transition levels. The nearest atoms needn't all be bonded.", "host_band_edges_on_r²SCAN's_structure_with_the_mean_potentials_aligned": {"r²SCAN": {"valence_band_top_eV": 0.0, "conduction_band_bottom_eV": 1.81}, "HSE06": {"valence_band_top_eV": -0.24, "conduction_band_bottom_eV": 1.85}}, "host_static_permittivity_in_r²SCAN_principal_values": [10.2, 10.2, 10.2], "r²SCAN": {"moments_and_shares": "within VASP's atomic spheres", "by_charge": {"+2": {"nearest_atoms_Å": {"Al": [2.56, 2.64, 2.66, 2.66], "As": [2.79, 2.8, 2.81, 2.83, 2.85, 2.85]}, "largest_move_of_a_host_atom_Å": 0.2, "the_cell's_moment_μB": 2, "moment_on_the_guest_μB": 1.42, "highest_filled_orbital": {"eV": 0.23, "percent_on_the_guest": 73}, "lowest_empty_orbital": {"eV": 0.83, "percent_on_the_guest": 75}}, "+1": {"nearest_atoms_Å": {"Al": [2.53, 2.54, 2.63, 2.64], "As": [2.78, 2.84, 2.84, 2.85, 2.85, 2.86]}, "largest_move_of_a_host_atom_Å": 0.18, "the_cell's_moment_μB": 1, "moment_on_the_guest_μB": 0.71, "highest_filled_orbital": {"eV": 0.53, "percent_on_the_guest": 71}, "lowest_empty_orbital": {"eV": 1.14, "percent_on_the_guest": 74}}, "0": {"nearest_atoms_Å": {"Al": [2.52, 2.53, 2.56, 2.56], "As": [2.84, 2.84, 2.85, 2.85, 2.85, 2.86]}, "largest_move_of_a_host_atom_Å": 0.09, "the_cell's_moment_μB": 0, "highest_filled_orbital": {"eV": 0.82, "percent_on_the_guest": 72}, "lowest_empty_orbital": {"eV": 2.35, "percent_on_the_guest": 24}}}}, "HSE06": {"moments_and_shares": "Hirshfeld's and Voronoi's, in our DFT code", "by_charge": {"+2": {"nearest_atoms_Å": {"Al": [2.56, 2.65, 2.68, 2.68], "As": [2.78, 2.78, 2.79, 2.81, 2.82, 2.84]}, "largest_move_of_a_host_atom_Å": 0.22, "the_cell's_moment_μB": 2, "moment_on_the_guest_μB": 1.43, "highest_filled_orbital": {"eV": 0.03, "percent_on_the_guest": 46}, "lowest_empty_orbital": {"eV": 1.37, "percent_on_the_guest": 47}}, "+1": {"nearest_atoms_Å": {"Al": [2.54, 2.54, 2.65, 2.65], "As": [2.77, 2.83, 2.83, 2.83, 2.83, 2.83]}, "largest_move_of_a_host_atom_Å": 0.19, "the_cell's_moment_μB": 1, "moment_on_the_guest_μB": 0.71, "highest_filled_orbital": {"eV": 0.39, "percent_on_the_guest": 45}, "lowest_empty_orbital": {"eV": 1.71, "percent_on_the_guest": 46}}, "0": {"nearest_atoms_Å": {"Al": [2.53, 2.54, 2.57, 2.57], "As": [2.82, 2.83, 2.83, 2.83, 2.83, 2.84]}, "largest_move_of_a_host_atom_Å": 0.1, "the_cell's_moment_μB": 0, "highest_filled_orbital": {"eV": 0.71, "percent_on_the_guest": 46}, "lowest_empty_orbital": {"eV": 2.65, "percent_on_the_guest": 3}}}}, "DD-RSH-CAM": {"moments_and_shares": "Hirshfeld's and Voronoi's, in our DFT code", "by_charge": {"+3": {"nearest_atoms_Å": {"Al": [2.69, 2.69, 2.69, 2.69], "As": [2.79, 2.79, 2.79, 2.79, 2.79, 2.79]}, "largest_move_of_a_host_atom_Å": 0.24, "the_cell's_moment_μB": 3, "moment_on_the_guest_μB": 2.26, "highest_filled_orbital": {"eV": -0.28, "percent_on_the_guest": 1}, "lowest_empty_orbital": {"eV": 1.37, "percent_on_the_guest": 47}}, "+2": {"nearest_atoms_Å": {"Al": [2.56, 2.65, 2.68, 2.69], "As": [2.78, 2.78, 2.79, 2.81, 2.82, 2.83]}, "largest_move_of_a_host_atom_Å": 0.22, "the_cell's_moment_μB": 2, "moment_on_the_guest_μB": 1.48, "highest_filled_orbital": {"eV": -0.02, "percent_on_the_guest": 44}, "lowest_empty_orbital": {"eV": 1.63, "percent_on_the_guest": 44}}, "+1": {"nearest_atoms_Å": {"Al": [2.54, 2.54, 2.65, 2.65], "As": [2.77, 2.83, 2.83, 2.83, 2.83, 2.83]}, "largest_move_of_a_host_atom_Å": 0.19, "the_cell's_moment_μB": 1, "moment_on_the_guest_μB": 0.74, "highest_filled_orbital": {"eV": 0.33, "percent_on_the_guest": 44}, "lowest_empty_orbital": {"eV": 1.95, "percent_on_the_guest": 43}}, "0": {"nearest_atoms_Å": {"Al": [2.52, 2.53, 2.57, 2.57], "As": [2.82, 2.83, 2.83, 2.83, 2.84, 2.85]}, "largest_move_of_a_host_atom_Å": 0.1, "the_cell's_moment_μB": 0, "highest_filled_orbital": {"eV": 0.62, "percent_on_the_guest": 45}, "lowest_empty_orbital": {"eV": 2.79, "percent_on_the_guest": 3}}}}}, "structure": {"host": {"relaxed_in": "r²SCAN", "relaxed_by": "our DFT code", "cell": {"a": 5.679}, "sites": [["Al", "4a", 0, 0, 0], ["As", "4c", 0.25, 0.25, 0.25]], "starting_structure": "a measured one from the Crystallography Open Database"}, "defect_in_r²SCAN": {"supercell_vectors_Å": [[-8.518, 0.0, 8.518], [0.0, 8.518, 8.518], [-8.518, 8.518, 0.0]], "the_16_nearest_atoms_from_the_guest_by_charge_Å": {"+2": [["Al", -1.48, 1.49, -1.47], ["Al", 1.51, 1.55, 1.5], ["Al", -1.56, -1.53, 1.51], ["Al", 1.52, -1.54, -1.55], ["As", -0.02, -0.01, 2.79], ["As", 2.8, -0.01, -0.02], ["As", 0.0, -2.81, -0.01], ["As", 0.03, -0.03, -2.83], ["As", -2.85, -0.03, 0.02], ["As", 0.02, 2.85, 0.02], ["Al", 1.43, -1.45, 4.25], ["Al", 4.25, -1.45, 1.43], ["Al", -1.45, 1.44, 4.25], ["Al", 4.25, 1.44, -1.45], ["Al", 1.44, -4.27, 1.44], ["Al", 1.45, 1.43, -4.27]], "+1": [["Al", -1.47, 1.46, -1.46], ["Al", 1.47, 1.47, 1.46], ["Al", 1.55, -1.48, -1.53], ["Al", -1.54, -1.48, 1.54], ["As", 0.0, -2.78, 0.0], ["As", -0.03, -0.01, 2.84], ["As", 0.03, -0.01, -2.84], ["As", -2.85, -0.02, 0.03], ["As", 2.85, -0.01, -0.03], ["As", 0.0, 2.86, 0.0], ["Al", -1.43, -4.24, -1.43], ["Al", 1.43, -4.24, 1.43], ["Al", -1.42, -1.43, -4.26], ["Al", 1.43, -1.43, 4.26], ["Al", -4.26, -1.44, -1.42], ["Al", 1.44, 4.26, -1.43]], "0": [["Al", -1.46, 1.45, -1.46], ["Al", 1.46, 1.45, 1.46], ["Al", -1.47, -1.49, 1.48], ["Al", 1.47, -1.49, -1.47], ["As", 0.0, 2.84, 0.0], ["As", -2.84, -0.01, 0.02], ["As", 2.85, 0.0, -0.02], ["As", 0.02, -0.01, -2.85], ["As", -0.02, -0.01, 2.85], ["As", 0.0, -2.86, 0.0], ["Al", -1.42, 4.24, 1.43], ["Al", 1.43, 4.24, -1.42], ["Al", -4.25, 1.41, 1.44], ["Al", -4.25, -1.44, -1.41], ["Al", 1.44, 1.41, -4.25], ["Al", -1.44, 1.41, 4.25]]}}}, "notes": {"on all the methods": ["Charges from +6 to −4 were calculated, in a supercell of 54 atoms whose images lie 12.0 Å apart. There, at one mean-value k-point, away from Γ, VASP relaxed 100 defect structures with PBEsol, and then, with r²SCAN, the best at each charge that the defect held. A relaxation stops, often at its first step in the second functional, once it is predicted to gain under 4 meV more in the first or 8 meV in the second (16 after its first step), and that gain is counted. One that runs out of steps may have up to 50 meV left. The size correction (after Kumagai and Oba) uses a static permittivity of 10.3. Of the structures in PBEsol, 48 began from random places, at charges of +3, +2, +1 and 0. Where PBEsol left other forms near the best there, the lowest few were relaxed in r²SCAN too. Last, six in PBEsol began from the best structure of a nearby charge. That stage found no clearly lower state that is counted.", "Only its likeliest places and some random ones were calculated, so a lower one may have been missed.", "A guest that takes a host atom's site, and leaves that atom between the others, can count as this defect too, but the search often misses such forms. The values aren't compared with those of the two as separate defects, which may cost less.", "Only the nearest neighbours are listed, so longer bonds may be left out.", "Every value leaves out spin–orbit coupling, which in r²SCAN narrows the host's gap by 0.09 eV (5%).", "The host was relaxed with its symmetry kept. On a coarser k-mesh that both codes took, VASP's gap with the supercell's PAW files differs from our DFT code's in HSE06 by +0.011 eV (+0.5%), and in DD-RSH-CAM by +0.055 eV (+2.5%). The conduction-band bottom is set by our DFT code's gap, so depths below it from VASP's cells would change by as much against VASP's own.", "DD-RSH-CAM's share of exact exchange comes from the electronic permittivity in r²SCAN, and wasn't made self-consistent. Fitted to the screening in the random-phase approximation on r²SCAN's bands, its inverse range is 1.19 Å⁻¹.", "The search can still miss a lower structure. In 91 settled defects of a random sample, twelve further random starting structures at each charge that they held lowered the least energy at some Fermi level by over 0.1 eV in 11, in r²SCAN's first supercell. The median of those falls was 0.4 eV (17% of the gap), and the largest 1.9 eV. Counting unstable charges too, 27 of 424 states fell by over 0.1 eV. This record's values include no such further random structures.", "To scale any error here, 0.1 eV is 4.8% of this crystal's gap in HSE06. The tests and other runs of ours that the methods' notes cite mostly used earlier builds of the programs."], "on r²SCAN": ["Aligned by the mean electrostatic potential, HSE06's valence-band top lies 0.24 eV below r²SCAN's, and its conduction-band bottom 0.05 eV above r²SCAN's, whose gap is 1.81 eV with the supercell's settings. Unless it is said below, a deep level stays put while those edges move, so its depth changes by that edge's shift.", "With r²SCAN, VASP also relaxed the states that are stable or nearly so in a larger supercell, of 128 atoms whose images lie 16.1 Å apart, and corrected them likewise. That changed their energies by −0.15 eV at +3, −0.04 eV at +2, +0.02 eV at +1 and 0.00 eV at 0. The results include those changes, while the structures and the relaxation that follows a capture are the first cell's. Any other charge takes the change of the nearest one that was repeated. Counting from the valence-band top, the first cell alone gave (+2/+1) at 0.43 eV; (+1/0) at 1.05 eV.", "At a charge of +2, with two unpaired electrons and 85% of the atoms' spin on one Mo, it has 4 Al at 2.56 to 2.66 Å and 6 As at 2.79 to 2.85 Å. At a charge of +1, with one unpaired electron and 84% of the atoms' spin on one Mo, it has 4 Al at 2.53 to 2.64 Å and 6 As at 2.78 to 2.86 Å. At a charge of 0, it has 4 Al at 2.52 to 2.56 Å and 6 As at 2.85 Å.", "From its element at 0 K, whatever else that would form, it costs 0.12 eV less.", "At a charge of +1 the defect can capture an electron from the conduction-band bottom, which frees 1.05 eV. The atoms then move, by 1.4 amu^½ Å in mass-weighted distance, and give 0.17 eV to phonons, so the emission peaks at 0.88 eV. Of that relaxation, 0.05 eV is the correction for the cell's size, mostly for the ions' polarisation beyond it. The motion and its forces are only those within the cell. By the forces that set off that motion, the phonons' mean energy is 41 meV, and so the Huang–Rhys factor is 4.3. That makes the band 0.20 eV wide at half its height in the cold, and 0.24 eV at 300 K. The two states' parabolas cross 1.1 eV up, which is the classical barrier to capture without light. Any error in HSE06's gap passes into these energies. Stiff modes rule the phonons' mean energy, so the Huang–Rhys factor is a lower bound. This isn't the light of a transition within Mo's own d or f shells, which wasn't calculated. In our tests of an earlier version of this method in GaN, emission peaks were 0.15 to 0.9 eV too low, or 4 to 26% of its gap.", "Where Mo has a partly filled d or f shell, its levels are less sure, since r²SCAN misplaces such a shell.", "With the Fermi level at the valence-band top, the formation energy is 4.07 eV at a charge of +5, 3.03 eV at +4, 8.95 eV at −2, 11.92 eV at −3 and 15.25 eV at −4. By these runs those charges are never stable, and in a larger cell the defect may not keep them.", "No formation energy is given at a charge of +6, where the spin that lay lowest in PBEsol had some of its charge in a band, so that the one that was kept may be an excited state.", "At a charge of −1, where it isn't stable, the last carriers may be the band's own, which only so small a cell holds near the defect. The size correction reaches 2.1 eV in the first supercell, so the energy at a charge of +3 is less sure.", "The chemical potentials rest on energies at 0 K in r²SCAN, by our DFT code, of the elements, the host and any competing phases, each relaxed within its symmetry and searched for lower magnetic states in small cells. Those phases were picked from lists of known and predicted crystals by earlier calculations and learned potentials' estimates, so one may have been missed. Unmeasured cells that seem to be only the host with a little of the guest weren't counted."], "on HSE06": ["Our DFT code then relaxed the perfect cell and twelve of the defect's structures in HSE06, on the same lattice. The perfect cell's atoms hardly moved. The valence-band top is the perfect cell's highest level, moved by HSE06's step from its k-point to the true top, and the gap of 2.1 eV is HSE06's by our DFT code.", "At each structure's end our DFT code searched for a lower electronic state, with the net spin free. The atoms were held in that search, so it can miss a state that is lower only once they have moved. For the states that count it found none more than 0.03 eV lower.", "With r²SCAN, VASP also relaxed the states that are stable or nearly so in a larger supercell, of 128 atoms whose images lie 16.1 Å apart, and corrected them likewise. That changed their energies by −0.15 eV at +3, −0.04 eV at +2, +0.02 eV at +1 and 0.00 eV at 0. HSE06 wasn't run in that cell, and its energies at those charges are given the same changes. Any other charge takes the change of the nearest one that was repeated.", "As the Fermi level rises through the gap, the defect's charge goes from +2 to +1, then 0. (+2/+1) lies 0.45 eV above the valence-band top and 1.64 eV below the conduction-band bottom. (+1/0) lies 1.03 eV above the valence-band top and 1.06 eV below the conduction-band bottom. No negative state was found to be stable in the gap.", "Counting from the valence-band top, the study from r²SCAN's energies, in the same gap, has (+2/+1) at 0.48 eV; (+1/0) at 1.04 eV.", "At a charge of +2, with two unpaired electrons and 71% of the atoms' spin on one Mo, it has 4 Al at 2.56 to 2.68 Å and 6 As at 2.78 to 2.84 Å. At a charge of +1, with one unpaired electron and 70% of the atoms' spin on one Mo, it has 4 Al at 2.54 to 2.65 Å and 6 As at 2.77 to 2.83 Å. At a charge of 0, it has 4 Al at 2.53 to 2.57 Å and 6 As at 2.83 Å.", "In HSE06 some of the charge is in a band at a charge of −1, so that state is left out.", "The defect's own relaxation in HSE06 gained 0.01 eV at +6, 0.01 eV at +5, 0.01 eV at +4, 0.02 eV at +3, 0.02 eV at +2, 0.01 eV at +1, 0.01 eV at 0, 0.01 eV at −2, 0.01 eV at −3 and 0.01 eV at −4.", "At a charge of +1 the defect can capture an electron from the conduction-band bottom, which frees 1.06 eV. The atoms then move, by 1.4 amu^½ Å in mass-weighted distance, and give 0.19 eV to phonons, so the emission peaks at 0.87 eV. Of that relaxation, 0.05 eV is the correction for the cell's size, mostly for the ions' polarisation beyond it. The motion and its forces are only those within the cell. By the forces that set off that motion, the phonons' mean energy is 39 meV, and so the Huang–Rhys factor is 4.8. That makes the band 0.20 eV wide at half its height in the cold, and 0.25 eV at 300 K. The two states' parabolas cross 1.0 eV up, which is the classical barrier to capture without light. Any error in HSE06's gap passes into these energies. Stiff modes rule the phonons' mean energy, so the Huang–Rhys factor is a lower bound. This isn't the light of a transition within Mo's own d or f shells, which wasn't calculated. This hybrid's light, as it's calculated here, wasn't checked against measurement.", "Where Mo has a partly filled d or f shell, its levels are less sure, since its starting structures and spins come from semilocal functionals, and a hybrid too can misplace such a shell."], "on DD-RSH-CAM": ["Our DFT code then relaxed the perfect cell and twelve of the defect's structures in DD-RSH-CAM, on the same lattice. The perfect cell's atoms hardly moved. The valence-band top is the perfect cell's highest level, moved by DD-RSH-CAM's step from its k-point to the true top, and the gap of 2.2 eV is DD-RSH-CAM's by our DFT code. DD-RSH-CAM's share of exact exchange falls from 100% at short range to 12% at long range, which is the inverse of the crystal's electronic permittivity, and is half way between at 0.4 Å.", "At each structure's end our DFT code searched for a lower electronic state, with the net spin free. The atoms were held in that search, so it can miss a state that is lower only once they have moved. For the states that count it found none more than 0.03 eV lower.", "With r²SCAN, VASP also relaxed the states that are stable or nearly so in a larger supercell, of 128 atoms whose images lie 16.1 Å apart, and corrected them likewise. That changed their energies by −0.15 eV at +3, −0.04 eV at +2, +0.02 eV at +1 and 0.00 eV at 0. DD-RSH-CAM wasn't run in that cell, and its energies at those charges are given the same changes. Any other charge takes the change of the nearest one that was repeated.", "As the Fermi level rises through the gap, the defect's charge goes from +3 to +2, then +1, then 0. (+3/+2) lies 0.01 eV above the valence-band top and 2.23 eV below the conduction-band bottom. (+2/+1) lies 0.56 eV above the valence-band top and 1.67 eV below the conduction-band bottom. (+1/0) lies 1.13 eV above the valence-band top and 1.10 eV below the conduction-band bottom. No negative state was found to be stable in the gap.", "Counting from the valence-band top, the study from r²SCAN's energies, in HSE06's gap of 2.1 eV, has (+2/+1) at 0.48 eV; (+1/0) at 1.04 eV. That puts (+2/+1) 1.61 eV and (+1/0) 1.05 eV below HSE06's conduction-band bottom.", "At a charge of +3, with three unpaired electrons and 75% of the atoms' spin on one Mo, it has 4 Al at 2.69 Å and 6 As at 2.79 Å. At a charge of +2, with two unpaired electrons and 74% of the atoms' spin on one Mo, it has 4 Al at 2.56 to 2.69 Å and 6 As at 2.78 to 2.83 Å. At a charge of +1, with one unpaired electron and 73% of the atoms' spin on one Mo, it has 4 Al at 2.54 to 2.65 Å and 6 As at 2.77 to 2.83 Å. At a charge of 0, it has 4 Al at 2.52 to 2.57 Å and 6 As at 2.83 Å.", "In DD-RSH-CAM some of the charge is in a band at a charge of −1, so that state is left out.", "The defect's own relaxation in DD-RSH-CAM gained 0.01 eV at +6, 0.01 eV at +5, 0.01 eV at +4, 0.02 eV at +3, 0.02 eV at +2, 0.02 eV at +1, 0.01 eV at 0, 0.01 eV at −2, 0.01 eV at −3 and 0.01 eV at −4.", "At a charge of 0 the defect can capture a hole from the valence-band top, which frees 1.13 eV. The atoms then move, by 1.5 amu^½ Å in mass-weighted distance, and give 0.19 eV to phonons, so the emission peaks at 0.94 eV. Of that relaxation, 0.06 eV is the correction for the cell's size, mostly for the ions' polarisation beyond it. The motion and its forces are only those within the cell. By the forces that set off that motion, the phonons' mean energy is 41 meV, and so the Huang–Rhys factor is 4.8. That makes the band 0.21 eV wide at half its height in the cold, and 0.26 eV at 300 K. The two states' parabolas cross 1.1 eV up, which is the classical barrier to capture without light. Any error in DD-RSH-CAM's gap passes into these energies. Stiff modes rule the phonons' mean energy, so the Huang–Rhys factor is a lower bound. This isn't the light of a transition within Mo's own d or f shells, which wasn't calculated. This hybrid's light, as it's calculated here, wasn't checked against measurement.", "Where Mo has a partly filled d or f shell, its levels are less sure, since its starting structures and spins come from semilocal functionals, and a hybrid too can misplace such a shell. That near the valence-band top, and at so high a charge, (+3/+2) may not lie in the gap at all, given the error of the correction for the cell's size."]}, "run_times": ["HSE06 single point, with a search for lower states, in our DFT code, 2 runs (54 to 55 atoms): 50 to 133 s each on 8 vCPUs (AMD EPYC).", "HSE06 relaxation, with a search for lower states, in our DFT code, 13 runs (54 to 55 atoms): 56 to 1,544 s each on 8 vCPUs (AMD EPYC, Intel Xeon).", "HSE06 band edges of the host in our DFT code (2 atoms): 4 s on 16 vCPUs (AMD EPYC).", "DD-RSH-CAM single point, with a search for lower states, in our DFT code, 2 runs (54 to 55 atoms): 137 to 988 s each on 8 vCPUs (AMD EPYC).", "DD-RSH-CAM relaxation, with a search for lower states, in our DFT code, 13 runs (54 to 55 atoms): 70 to 2,616 s each on 8 vCPUs (AMD EPYC, Intel Xeon).", "DD-RSH-CAM band edges of the host in our DFT code (2 atoms): 8 s on 16 vCPUs (AMD EPYC).", "HSE06 single point of a reference in our DFT code (1 atoms): 11 s on 8 vCPUs (AMD EPYC).", "r²SCAN single point, with a search for lower states, in our DFT code, 4 runs (54 to 55 atoms): 33 to 92 s each on 8 vCPUs (AMD EPYC).", "r²SCAN single point of a reference in our DFT code (1 atoms): 4 s on 8 vCPUs (AMD EPYC).", "G₀W₀ of the host in our DFT code (2 atoms): 91 s on 16 vCPUs (Intel Xeon).", "G₀W₀ of a doped supercell in our DFT code (55 atoms): 44 s on 16 vCPUs (AMD EPYC)."]}